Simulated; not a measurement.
{"formula": "AgIn5Se4S4", "space_group": "P-42m", "property": "infrared spectrum", "method": {"name": "r²SCAN+rVV10, from the harmonic vibrations at Γ and the Born charges, with the response to a field in r²SCAN", "program": "dft", "known_error": "In our tests of r²SCAN on 200 measured infrared and Raman lines of 41 crystals, half of the frequencies were within 1.6% and nine in ten within 7%, soft ones worst, but no intensity was compared with a measurement."}, "notes": ["By symmetry, the optical modes are 5A1 + 3B1, seen in Raman spectra alone; 6B2 + 11E, seen in both Raman and infrared spectra; and 3A2, seen in neither.", "Only a few kinds of bond are examined in naming a mode's motion, so it may also stretch others.", "The lines are at their harmonic, transverse frequencies. Stability away from Γ wasn't calculated. Intensities are areas, averaged over directions and for a mole of the formula as it's written. A relative one has the largest as 100, and is null where symmetry forbids the line. Brackets give the direction of the field that is absorbed. Only the main shares of the kinetic energy are given.", "The remaining notes are on the crystal's structure and ground state.", "r²SCAN+rVV10 puts Cu's and Ag's filled d levels too high, so such a compound's gap is typically 0.6 to 1.1 eV too narrow, and can close."], "values": {"infrared_active_lines": 17, "strongest_line_cm-1": 252, "its_intensity_km_per_mol": 1145, "total_intensity_km_per_mol": 3462, "highest_polar_longitudinal_frequency_cm-1": 325, "lines": [{"frequency_cm-1": 33, "symmetry": "E (⊥ c)", "relative_intensity": 0, "raman_active": true, "kinetic_energy": "Ag 46%, Se 35%, In 16%"}, {"frequency_cm-1": 44, "symmetry": "E (⊥ c)", "relative_intensity": 0, "raman_active": true, "kinetic_energy": "In 76%, Se 16%"}, {"frequency_cm-1": 49, "symmetry": "B2 (∥ c)", "relative_intensity": 0, "raman_active": true, "kinetic_energy": "Ag 66%, Se 27%"}, {"frequency_cm-1": 56, "symmetry": "A2", "relative_intensity": null, "raman_active": false, "kinetic_energy": "In 73%, Se 21%"}, {"frequency_cm-1": 65, "symmetry": "A1", "relative_intensity": null, "raman_active": true, "kinetic_energy": "In 52%, Se 39%"}, {"frequency_cm-1": 66, "symmetry": "B1", "relative_intensity": null, "raman_active": true, "kinetic_energy": "In 76%, Se 20%"}, {"frequency_cm-1": 68, "symmetry": "E (⊥ c)", "relative_intensity": 1, "raman_active": true, "kinetic_energy": "In 73%, Se 16%"}, {"frequency_cm-1": 85, "symmetry": "E (⊥ c)", "relative_intensity": 0, "raman_active": true, "kinetic_energy": "In 50%, Se 42%"}, {"frequency_cm-1": 98, "symmetry": "E (⊥ c)", "relative_intensity": 4, "raman_active": true, "kinetic_energy": "In 70%, S 27%"}, {"frequency_cm-1": 103, "symmetry": "B2 (∥ c)", "relative_intensity": 5, "raman_active": true, "kinetic_energy": "In 75%"}, {"frequency_cm-1": 137, "symmetry": "A1", "relative_intensity": null, "raman_active": true, "kinetic_energy": "Se 94%"}, {"frequency_cm-1": 141, "symmetry": "E (⊥ c)", "relative_intensity": 13, "raman_active": true, "kinetic_energy": "Se 50%, Ag 39%"}, {"frequency_cm-1": 148, "symmetry": "B2 (∥ c)", "relative_intensity": 0, "raman_active": true, "kinetic_energy": "Se 71%, Ag 22%"}, {"frequency_cm-1": 196, "symmetry": "B2 (∥ c)", "relative_intensity": 0, "raman_active": true, "kinetic_energy": "Se 54%, S 35%"}, {"frequency_cm-1": 204, "symmetry": "A1", "relative_intensity": null, "raman_active": true, "kinetic_energy": "Se 56%, S 33%"}, {"frequency_cm-1": 217, "symmetry": "E (⊥ c)", "relative_intensity": 6, "raman_active": true, "kinetic_energy": "In 51%, Se 49%", "motion": "stretches In–Se"}, {"frequency_cm-1": 222, "symmetry": "E (⊥ c)", "relative_intensity": 51, "raman_active": true, "kinetic_energy": "Se 53%, In 38%", "motion": "stretches In–Se"}, {"frequency_cm-1": 223, "symmetry": "A2", "relative_intensity": null, "raman_active": false, "kinetic_energy": "Se 78%, In 18%", "motion": "stretches In–Se"}, {"frequency_cm-1": 227, "symmetry": "B1", "relative_intensity": null, "raman_active": true, "kinetic_energy": "Se 80%, In 18%", "motion": "stretches In–Se"}, {"frequency_cm-1": 238, "symmetry": "E (⊥ c)", "relative_intensity": 12, "raman_active": true, "kinetic_energy": "S 64%, In 28%", "motion": "stretches In–S"}, {"frequency_cm-1": 238, "symmetry": "B2 (∥ c)", "relative_intensity": 32, "raman_active": true, "kinetic_energy": "S 46%, In 44%"}, {"frequency_cm-1": 248, "symmetry": "A1", "relative_intensity": null, "raman_active": true, "kinetic_energy": "S 65%, In 24%"}, {"frequency_cm-1": 252, "symmetry": "E (⊥ c)", "relative_intensity": 100, "raman_active": true, "kinetic_energy": "S 81%, In 19%", "motion": "stretches In–S"}, {"frequency_cm-1": 266, "symmetry": "A2", "relative_intensity": null, "raman_active": false, "kinetic_energy": "S 91%", "motion": "stretches In–S"}, {"frequency_cm-1": 292, "symmetry": "B1", "relative_intensity": null, "raman_active": true, "kinetic_energy": "S 94%", "motion": "stretches In–S"}, {"frequency_cm-1": 300, "symmetry": "B2 (∥ c)", "relative_intensity": 56, "raman_active": true, "kinetic_energy": "S 87%", "motion": "stretches In–S"}, {"frequency_cm-1": 302, "symmetry": "E (⊥ c)", "relative_intensity": 19, "raman_active": true, "kinetic_energy": "S 82%, In 18%", "motion": "stretches In–S"}, {"frequency_cm-1": 323, "symmetry": "A1", "relative_intensity": null, "raman_active": true, "kinetic_energy": "S 90%", "motion": "stretches In–S"}]}, "structure": {"cell": {"a": 5.71, "c": 11.484}, "sites": [["Ag", "1a", 0, 0, 0], ["In", "1b", 0.5, 0.5, 0.5], ["In", "4m", 0, 0.5, 0.2566], ["Se", "4n", 0.2755, 0.2755, 0.1227], ["S", "4n", 0.2338, 0.2338, 0.6081]], "relaxed_in": "r²SCAN+rVV10", "starting_structure": "a calculated one, made by putting other elements into a structure from the Materials Project or the Crystallography Open Database and relaxing it with the learned potential PET-OMat"}, "ground_state": {"method": "r²SCAN+rVV10", "program": "dft", "energy_above_hull_meV_per_atom": 37, "magnetic_order": "none"}, "notes_on_the_results": {"notes": ["The Born charges, as means over directions and each element's atoms, are 1.07 for Ag, 2.83 for In, −1.60 for Se and −2.20 for S. A line's dipole needn't follow from the mean Born charges, since their principal values run from 2.41 to 3.55 for In, from −2.55 to −0.86 for Se and from −2.69 to −1.30 for S."]}, "run_times": {"this_property": ["r²SCAN+rVV10 finite-difference Γ-point phonons with their ground state (14 atoms, 64 k-points): 2.2 min on 16 vCPUs (Intel Xeon).", "r²SCAN DFPT permittivity and Born charges with their ground state (14 atoms, 64 k-points, 216-point k-mesh for the density and further k-points of its own for the field's response): 74 s on 16 vCPUs (AMD EPYC).", "Together these used 55 vCPU-minutes."]}}